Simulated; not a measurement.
{"material": "amorphous Y₄₇Hf₃₂Sc₂₁ oxide", "family": "amorphous high-κ oxides", "design": {"base": "Y", "second": "Sc", "second_percent": 21, "third": "Hf", "third_percent": 32, "fourth": null, "fourth_percent": 0, "nitrogen": 0}, "nominal_atomic_percent": {"Hf": 12.03, "O": 62.41, "Sc": 7.89, "Y": 17.67}, "method": "One cell of this glass, which learned potentials quenched from the melt and DFT then relaxed. One cell's values scatter about the glass's. Springs kept the hot anions from pairing. So fast a quench leaves more disorder than a real glass has, and the composition may really crystallise or unmix. VASP then calculated the cells in r²SCAN+rVV10 at one k-point, without spin. A cell counts as relaxed if no force is over 0.15 eV/Å. A learned potential proposes how the ions follow a strain or a field, and directions in which it slides are pinned. That can leave one cell's modulus a fifth too high. The moduli are Voigt's averages, an upper bound. Neighbours are counted within 1.32 times the cation's usual distance to its three nearest anions, and their means are over the cations. The mean bond length averages each kind of bond's median. The formation energy is from the elements' crystals and molecules, whose runs had their own cutoff and k-meshes, with no correction. The electrons' responses are plain r²SCAN's. The spectrum is of independent electrons on a finer mesh, with the empty bands raised by HSE06's shift. Tauc's line is fitted where α is 30,000 to 200,000 per cm, and no gap is given where it ends well below the cells' lowest transitions. The index is at 633 nm, from ε∞ in a finite field, with that spectrum's dispersion.", "check_against_measurements": {"summary": "Against measurements on dense films and bulk glasses of oxides and oxynitrides, this method's mean error, and its root-mean-square error in a change, were: density 1% low and 5% (45 cases); Young's modulus 18% low and 21% (29 cases); index 1% high and 3% (34 cases); dielectric constant κ 3% low and 37% (76 cases); Tauc gap 13% low and 23% (31 cases, and 1 with no value). Over amorphous materials of all sorts, they were 1% high and 2% for 50 bond lengths, and 1% high and 13% for 53 coordination numbers. No formation energy or thermal conductivity was compared.", "properties": {"density": {"bar": "met", "least_change_taken_as_resolved": "12%"}, "Young's modulus": {"bar": "missed, with an error in a change of 21% (23% among films), against a bar of 11% and 64% for predicting no change", "least_change_taken_as_resolved": "26%"}, "refractive index": {"bar": "missed, with an error in a change of 4.1% among films, against a bar of 3.5% and 19% for predicting no change", "least_change_taken_as_resolved": "7%"}, "dielectric constant κ": {"bar": "missed, with an error in a change of 37% (45% among films), against a bar of 15% and 90% for predicting no change", "least_change_taken_as_resolved": "57%"}, "Tauc gap": {"bar": "missed, with an error in a change of 23%, against a bar of 9% and 39% for predicting no change", "least_change_taken_as_resolved": "26%"}, "mean bond length": {"bar": "missed, with an error in a change of 2.7% among films, against a bar of 2% and 22% for predicting no change", "least_change_taken_as_resolved": "4%"}, "mean coordination number": {"bar": "missed, with an error in a change of 13% (15% among films), against a bar of 10% and 69% for predicting no change", "least_change_taken_as_resolved": "17%"}}}, "atoms_in_the_cell": {"Hf": 12, "O": 63, "Sc": 8, "Y": 18}, "density_g_per_cm3": 6.485, "youngs_modulus_gpa": 146.163, "mean_coordination": 6.342, "mean_bond_length_angstrom": 2.201, "formation_energy_ev_per_atom": -3.812, "static_dielectric_constant": 18.537, "refractive_index": 2.062, "tauc_gap_ev": 5.392, "bulk_modulus_gpa": 140.017, "shear_modulus_gpa": 55.114, "electronic_dielectric_constant": 4.126, "hse06_gap_between_levels_at_gamma_ev": 4.71, "failures": [], "structure_from_the_learned_potential": {"cubic_cell_side_angstrom": 10.955, "positions_angstrom": {"Hf": [[5.113, 2.843, 0.928], [8.594, 7.697, 9.95], [9.497, 10.859, 0.148], [2.154, 1.467, 6.995], [1.047, 7.15, 3.879], [6.113, 4.872, 3.219], [3.069, 9.472, 9.329], [0.139, 4.311, 0.181], [9.346, 5.018, 3.43], [0.46, 7.665, 1.032], [5.673, 9.926, 0.003], [6.473, 7.26, 5.46]], "O": [[7.718, 5.857, 2.146], [1.745, 5.46, 10.612], [1.64, 8.459, 8.056], [5.535, 1.048, 4.166], [9.353, 3.665, 9.863], [4.662, 4.925, 1.664], [4.958, 3.857, 4.501], [2.56, 2.953, 5.449], [3.703, 2.548, 2.333], [3.396, 0.295, 5.863], [9.91, 8.906, 0.319], [9.591, 3.897, 1.694], [7.011, 9.856, 2.877], [9.953, 0.27, 9.04], [6.759, 3.19, 2.176], [10.644, 6.323, 2.414], [7.546, 5.95, 9.677], [1.977, 0.089, 8.518], [8.229, 7.768, 4.492], [0.555, 8.274, 5.582], [10.279, 3.348, 4.418], [7.557, 6.442, 6.926], [10.23, 5.498, 7.526], [7.646, 4.608, 4.559], [10.215, 6.323, 10.683], [1.895, 8.117, 10.624], [5.628, 0.838, 1.077], [5.974, 9.182, 5.555], [9.215, 9.847, 6.56], [7.284, 8.558, 8.636], [4.131, 8.742, 7.623], [0.428, 2.584, 7.066], [3.516, 10.388, 0.114], [10.022, 8.165, 8.514], [0.644, 0.251, 6.226], [2.879, 8.428, 4.422], [5.697, 6.845, 3.668], [3.471, 2.789, 7.932], [2.196, 5.435, 7.576], [5.086, 8.483, 1.637], [5.018, 10.743, 9.02], [2.205, 6.589, 2.145], [6.349, 0.875, 7.091], [4.308, 5.524, 9.643], [6.078, 3.714, 7.328], [0.944, 3.144, 9.712], [7.272, 8.37, 0.361], [2.217, 5.666, 4.778], [1.21, 3.49, 1.634], [7.571, 10.814, 10.3], [10.46, 5.985, 4.853], [0.271, 0.787, 0.698], [8.803, 2.416, 7.185], [3.245, 10.812, 2.947], [4.681, 8.267, 10.069], [8.733, 0.906, 1.663], [3.687, 2.552, 10.528], [4.844, 6.461, 6.475], [0.644, 8.796, 2.672], [1.527, 1.448, 3.42], [6.41, 3.185, 10.331], [10.308, 0.145, 3.994], [8.187, 1.297, 4.524]], "Sc": [[3.569, 1.6, 4.096], [6.962, 0.996, 2.648], [10.327, 2.286, 8.747], [2.823, 4.123, 9.458], [10.019, 1.609, 5.598], [7.001, 7.887, 2.235], [4.944, 10.372, 6.85], [0.189, 9.874, 7.681]], "Y": [[2.702, 4.46, 2.879], [2.445, 1.029, 1.144], [4.045, 4.385, 6.43], [5.649, 6.95, 8.603], [4.682, 9.459, 3.543], [8.562, 9.998, 4.458], [2.809, 7.527, 6.394], [6.725, 2.456, 5.546], [9.556, 7.389, 6.382], [10.552, 1.926, 2.567], [0.745, 6.644, 8.907], [1.385, 10.304, 4.224], [0.691, 4.497, 6.03], [7.885, 10.598, 8.143], [7.874, 4.411, 0.377], [3.72, 6.806, 0.503], [5.361, 2.074, 8.804], [8.179, 4.538, 7.938]]}}, "structure_relaxed_by_dft": {"cubic_cell_side_angstrom": 10.938, "positions_angstrom": {"Hf": [[5.109, 2.84, 0.93], [8.583, 7.693, 9.927], [9.481, 10.837, 0.149], [2.149, 1.462, 6.978], [1.061, 7.131, 3.876], [6.108, 4.868, 3.208], [3.065, 9.457, 9.315], [0.136, 4.314, 0.21], [9.337, 5.012, 3.429], [0.466, 7.632, 1.028], [5.661, 9.919, 10.928], [6.469, 7.232, 5.437]], "O": [[7.717, 5.846, 2.15], [1.74, 5.472, 10.625], [1.645, 8.438, 8.051], [5.523, 1.036, 4.172], [9.341, 3.664, 9.858], [4.675, 4.909, 1.643], [4.929, 3.868, 4.479], [2.543, 2.937, 5.441], [3.695, 2.542, 2.329], [3.378, 0.273, 5.848], [9.9, 8.888, 0.318], [9.565, 3.873, 1.7], [6.983, 9.834, 2.868], [9.944, 0.261, 9.026], [6.75, 3.175, 2.187], [10.683, 6.238, 2.384], [7.538, 5.948, 9.652], [1.965, 0.094, 8.507], [8.225, 7.742, 4.46], [0.568, 8.26, 5.593], [10.258, 3.346, 4.418], [7.545, 6.436, 6.917], [10.209, 5.489, 7.513], [7.626, 4.622, 4.57], [10.183, 6.312, 10.672], [1.894, 8.113, 10.606], [5.619, 0.836, 1.071], [5.994, 9.159, 5.547], [9.203, 9.837, 6.54], [7.282, 8.565, 8.612], [4.132, 8.732, 7.606], [0.422, 2.574, 7.069], [3.513, 10.378, 0.107], [10.016, 8.157, 8.499], [0.641, 0.249, 6.213], [2.868, 8.405, 4.409], [5.677, 6.841, 3.643], [3.46, 2.782, 7.917], [2.184, 5.416, 7.572], [5.073, 8.467, 1.619], [5.015, 10.726, 8.997], [2.228, 6.602, 2.156], [6.326, 0.891, 7.078], [4.298, 5.521, 9.61], [6.056, 3.722, 7.311], [0.945, 3.163, 9.71], [7.263, 8.366, 0.355], [2.23, 5.65, 4.791], [1.214, 3.484, 1.652], [7.557, 10.811, 10.28], [10.449, 5.989, 4.838], [0.26, 0.814, 0.672], [8.777, 2.394, 7.201], [3.24, 10.786, 2.926], [4.681, 8.261, 10.043], [8.72, 0.873, 1.684], [3.681, 2.549, 10.511], [4.838, 6.458, 6.453], [0.596, 8.761, 2.682], [1.526, 1.431, 3.417], [6.409, 3.184, 10.312], [10.287, 0.148, 4.005], [8.172, 1.301, 4.515]], "Sc": [[3.55, 1.586, 4.088], [6.946, 0.999, 2.645], [10.318, 2.282, 8.757], [2.812, 4.12, 9.45], [9.994, 1.588, 5.602], [6.987, 7.879, 2.225], [4.945, 10.357, 6.824], [0.193, 9.857, 7.676]], "Y": [[2.716, 4.457, 2.884], [2.44, 1.038, 1.132], [4.026, 4.388, 6.421], [5.648, 6.952, 8.572], [4.671, 9.432, 3.53], [8.535, 9.981, 4.447], [2.804, 7.515, 6.386], [6.702, 2.458, 5.53], [9.541, 7.383, 6.368], [10.534, 1.917, 2.569], [0.74, 6.627, 8.892], [1.379, 10.272, 4.221], [0.68, 4.478, 6.021], [7.878, 10.616, 8.122], [7.864, 4.418, 0.37], [3.725, 6.807, 0.499], [5.349, 2.075, 8.795], [8.149, 4.525, 7.926]]}}, "run_times": ["melt and quench on the learned potential PET-MAD-S 1.6 (with VASP's single points, to correct its pressure), 6 runs (101 to 104 atoms): 7,435 to 10,806 s each on 4 vCPUs (AMD EPYC).", "r²SCAN+rVV10 relaxation in VASP, 6 runs (101 to 104 atoms): 522 to 2,285 s each on 16 vCPUs (AMD EPYC, Intel Xeon).", "r²SCAN response to a field in VASP, 4 runs (101 atoms): 1,221 to 2,786 s each on 16 vCPUs (AMD EPYC, Intel Xeon).", "r²SCAN+rVV10 force constants in VASP, 4 runs (101 atoms): 720 to 1,327 s each on 16 vCPUs (AMD EPYC, Intel Xeon).", "r²SCAN+rVV10 elastic constants in VASP, 6 runs (101 to 104 atoms): 1,027 to 1,600 s each on 16 vCPUs (AMD EPYC, Intel Xeon).", "HSE06 levels in VASP, 4 runs (101 atoms): 280 to 375 s each on 16 vCPUs (AMD EPYC, Intel Xeon).", "r²SCAN optical spectrum in VASP, 4 runs (101 atoms): 731 to 1,189 s each on 16 vCPUs (AMD EPYC, Intel Xeon)."]}